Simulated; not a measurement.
{"formula": "Ca2ScSbO6", "space_group": "C2/m", "property": "band gap under pressure", "method": {"name": "r²SCAN, from cells of slightly less and more volume with the shape and atoms relaxed, at 0 K", "program": "dft", "known_error": "In our tests of r²SCAN on nine mostly stiff crystals without moments, the gap's dE/d ln V was on average 1.0 eV from the measured one and its dE/dP 7 meV per GPa, though a soft crystal's error per GPa can be many times that."}, "notes": ["The slopes leave out spin–orbit coupling, which can change them.", "The remaining notes are on the crystal's structure and ground state.", "The gap in r²SCAN is typically 20 to 30% too narrow, by our tests."], "caution": "The crystal's structure or ground state is in some doubt; see the notes after the results.", "structure": {"cell": {"a": 9.606, "b": 5.604, "c": 5.577, "beta": 125.1}, "sites": [["Ca", "4i", 0.2486, 0, 0.7295], ["Sc", "2a", 0, 0, 0], ["Sb", "2d", 0, 0.5, 0.5], ["O", "4i", 0.2584, 0, 0.1559], ["O", "8j", 0.0569, 0.2547, 0.315]], "relaxed_in": "r²SCAN", "starting_structure": "a calculated one from the Alexandria database"}, "values": {"gap_slope_with_pressure_meV_per_GPa": 42.1, "gap_slope_with_log_volume_eV": -6.89, "least_direct_gap_slope_with_log_volume_eV": -6.89, "hydrostatic_bulk_modulus_GPa": 164}, "ground_state": {"method": "r²SCAN", "program": "dft", "energy_above_hull_meV_per_atom": 23, "band_gap_eV": 4.36, "band_gap_with_spin_orbit_eV": 4.37, "magnetic_order": "none"}, "notes_on_the_results": {"notes": ["With 2% less and more volume (steps of 0.02 in ln V), and the shape and atoms relaxed, the pressure changes by +3.42 and −3.13 GPa, which is a bulk modulus of 164 GPa. Each 1% of volume changes a by 0.34%, b by 0.36% and c by 0.26%, and the angles too.", "The r²SCAN gap changes by +138 meV when squeezed and by −138 meV when stretched, so dE/d ln V is −6.89 eV and dE/dP is 42.1 meV per GPa.", "The gap stays direct, so the least direct gap has nearly the same slope.", "The remaining notes are on the crystal's structure and ground state.", "The crystal lies 23 meV per atom above another structure of this formula, one from the Materials Project in space group P2_1/c."]}, "run_times": {"this_property": ["r²SCAN relaxation in a fixed cell, 7 runs (10 atoms, 300 k-points): from 7 s (1 step) to 14 s (3 steps) on 16 vCPUs (AMD EPYC), summing to 75 s.", "r²SCAN single point with band energies, 3 runs (10 atoms, 4×4×4 k-mesh): from 14 s (bands at 66 k-points) to 14 s (bands at 61 k-points) on 4 vCPUs (Intel Xeon), summing to 42 s.", "Together these used 23 vCPU-minutes."]}}